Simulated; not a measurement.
{"formula": "YNiSi3", "space_group": "Cmmm", "property": "the elastic constants, and the bulk, shear and Young's moduli, in a hybrid", "method": {"name": "small strains in a hybrid, starting from the crystal as relaxed in r²SCAN0", "program": "dft", "run_in": "r²SCAN0", "as_run": ["The DFT code strained the relaxed crystal in r²SCAN0. Its stresses are corrected for a coarse k-mesh by runs of r²SCAN. r²SCAN has next to no gap there, so a second coarse mesh checks that correction. With unscreened exchange a metal's shear constants may be further off."], "in_general": "The crystal is strained slightly along each independent direction, in the hybrid that relaxed it and its own magnetic order. Each cell's atoms are relaxed on a coarse k-mesh, and r²SCAN's change of stress on a fine one corrects for that, except in a magnetic or correlated insulator, or where a strain nearly closes r²SCAN's gap. The moduli are Hill's means at 0 K. The DFT code relaxes the crystal and each strained cell's atoms, and gives the stresses. Our own scripts combine them and fit the constants.", "caveats": ["Those differ slightly, which adds to the error of any difference between the runs, and can by itself fail a check."]}, "notes": ["The DFT code strained the relaxed crystal in r²SCAN0. Its stresses are corrected for a coarse k-mesh by runs of r²SCAN. r²SCAN has next to no gap there, so a second coarse mesh checks that correction. With unscreened exchange a metal's shear constants may be further off."], "caution": "Some of these results are doubtful; see the notes after them.", "structure": {"cell": {"a": 3.902, "b": 20.838, "c": 3.935}, "sites": [["Y", "4i", 0, 0.1685, 0], ["Ni", "4j", 0, 0.3905, 0.5], ["Si", "4i", 0, 0.4438, 0], ["Si", "4j", 0, 0.0563, 0.5], ["Si", "4j", 0, 0.2824, 0.5]], "relaxed_in": "r²SCAN0", "starting_structure": "a calculated one from the Materials Project"}, "values": {"bulk_modulus_in_GPa": 136, "shear_modulus_in_GPa": 103, "Young's_modulus_in_GPa": 247}, "notes_on_the_results": {"notes": ["Elastic constants in GPa (atoms relaxed under strains of about 2%, x along a and y in the plane of a and b): C₁₁ = 275, C₁₂ = 73.8, C₁₃ = 51.6, C₂₂ = 342, C₂₃ = 65.4, C₃₃ = 243, C₄₄ = 96.8, C₅₅ = 89.5, C₆₆ = 111.", "A polycrystal, by Hill's mean: bulk modulus 136 GPa, shear modulus 103 GPa, Young's modulus 247 GPa, Poisson's ratio 0.20.", "A strain moves atoms by up to 0.09 Å, so a constant may depend on the strain's size.", "With 216 k-points on the coarse mesh in place of 100, the bulk and shear moduli are 136 and 103 GPa, and single strains' stiffnesses move by up to 6%.", "Held at r²SCAN0's lattice and not its own, and with its atoms relaxed, r²SCAN gives a bulk modulus of 137 GPa and a shear modulus of 97.7 GPa."], "on_the_method": {"caveats": ["With 216 k-points on the coarse mesh in place of 100, the bulk and shear moduli are 136 and 103 GPa, and single strains' stiffnesses move by up to 6%."]}}, "run_times": {"this_calculation": ["r²SCAN relaxation in a fixed cell for the elastic constants, 7 runs (10 atoms, 15×15×15 k-mesh): from 2.4 min (5 steps) to 4.7 min (8 steps) on 16 vCPUs (AMD EPYC), summing to 22 min.", "r²SCAN0 relaxation in a fixed cell for the elastic constants, 6 runs (10 atoms, 100 k-points): from 3.9 min (5 steps) to 6.2 min (7 steps) on 16 vCPUs (AMD EPYC), summing to 31 min.", "r²SCAN single point for the elastic constants, 12 runs (10 atoms): from 11 s (100 k-points) to 18 s (216 k-points) on 4 vCPUs (Intel Xeon), summing to 2.7 min.", "r²SCAN single point for the elastic constants, 6 runs (10 atoms, 15×15×15 k-mesh): 24 to 38 s each on 16 vCPUs (AMD EPYC), summing to 2.9 min.", "r²SCAN0 single point for the elastic constants, 6 runs (10 atoms, 216 k-points): 3.0 to 5.5 min each on 16 vCPUs (AMD EPYC), summing to 25 min.", "Together these used 22 vCPU-hours."]}}